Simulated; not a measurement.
{"formula": "Ba2CaAlSi2", "space_group": "Ibam", "property": "orbital make-up of the electronic states", "method": {"name": "r²SCAN, with Löwdin's projections of the states", "program": "our DFT code", "known_error": "In our tests on 61 crystals, our DFT code and VASP agreed within 0.05 eV on a centre and 1 point on a share nine times in ten, but another choice of orbitals often changes a share by 10 to 60% of itself, and typically moves a centre by 0.1 eV, or by 0.3 for an early metal's d and 0.7 for a metal's p."}, "notes": ["Our DFT code projects the states on free atoms' orbitals, made orthogonal by Löwdin's method, and our own script averages over energy, so counts and shares are approximate.", "A shell's centre is the mean energy of the middle 80% of its filled states, over all its element's atoms, and its marks are the means around their 10% and 90% points. Its count includes its share of the bonds, so a formally empty shell has one too.", "Energies are from the Fermi level, and states are counted down to −17 eV. A shell may have gaps between its marks, so its centre is a mean and needn't be a level. Weight in a distant band can pull a mark far out, and the centre too.", "Densities of states are of both spins, and are converged to about 5%, except beside narrow peaks and in dips. Those at the Fermi level are averaged over about 0.1 eV, so beside a steep edge they take in its tail.", "The rest of the states lies in shells that aren't named, such as most elements' outer s, or in no orbital, as between the atoms. Most metals' empty p shells aren't projected on, so their neighbours' counts and shares take in part of that weight.", "The empty d shells of Ba and Ca are projected on for the shares, and not for the counts.", "The d shells of Ba and Ca are wide enough to take in part of the neighbours' states, so their weight at the Fermi level can be too high.", "These states are calculated without spin–orbit coupling, which would split Ba 5p."], "caution": "The crystal's structure or ground state is in some doubt; see the notes after the results.", "structure": {"cell": {"a": 7.041, "b": 14.939, "c": 6.822}, "sites": [["Ba", "8j", 0.2173, 0.3229, 0], ["Ca", "4a", 0, 0, 0.25], ["Al", "4b", 0.5, 0, 0.25], ["Si", "8j", 0.2115, 0.59, 0]], "relaxed_in": "r²SCAN", "starting_structure": "a calculated one from the Alexandria database"}, "values": {"filled_shells": {"Ba 5p": {"electrons_per_atom": 6.0, "centre_eV": -14.45, "lower_mark_eV": -14.7, "upper_mark_eV": -14.2}, "Al 3p": {"electrons_per_atom": 2.2, "centre_eV": -4.25, "lower_mark_eV": -8.9, "upper_mark_eV": -1.7}, "Si 3p": {"electrons_per_atom": 3.9, "centre_eV": -2.16, "lower_mark_eV": -4.4, "upper_mark_eV": -1.1}}, "states_at_the_fermi_level_per_eV_per_atom": 0.47, "mean_states_per_eV_per_atom_in_ranges_from_the_fermi_level": {"−1.5 to 0 eV": 0.41, "−0.3 to 0 eV": 0.38, "0 to 0.3 eV": 0.57, "0 to 1.5 eV": 0.74}, "shares_at_the_fermi_level_percent": {"Ba 5d": 56, "Ca 3d": 11, "Si 3p": 8, "Al 3p": 5, "the rest": 20}, "states_at_the_fermi_level_per_eV_per_atom_of_its_element": {"Ba 5d": 0.8, "Ca 3d": 0.32, "Al 3p": 0.15, "Si 3p": 0.11}}, "ground_state": {"method": "r²SCAN", "program": "our DFT code", "energy_above_hull_meV_per_atom": 72, "magnetic_order": "ferromagnetic", "kind_of_order_is_decided_in_this_method": false}, "notes_on_the_results": {"notes": ["Within 1.5 eV of the Fermi level the density of states, per eV and atom and averaged over about 0.1 eV, is highest (1.15) at +1.30 eV. Within 1.5 eV of the Fermi level it is lowest (0.050) at −0.70 eV.", "The remaining notes are on the crystal's structure and ground state.", "The magnetic order is undecided, since a rougher run with opposed spins, which are slight within the atomic spheres, ended near or below parallel spins and wasn't followed up. DFT often gives a metal weak moments that the real one lacks, so this one's may not be real."]}, "run_times": {"this_property": ["Our DFT code, r²SCAN single point with density of states, 2 runs (12 atoms, 6×6×6 k-mesh, 11×11×11 k-mesh for the density of states, spin-polarised): 60 to 96 s each on 16 vCPUs (AMD EPYC).", "Of these, the runs added for the analysis of the shells (methods run: r²SCAN) used 26 vCPU-minutes.", "Of these, the runs added for the analysis of the Fermi level (methods run: r²SCAN) used 16 vCPU-minutes.", "A calculation may also rest on runs that weren't added for it."]}}